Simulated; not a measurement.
{"formula": "Tl2Pt2O7", "space_group": "Fd-3m", "property": "electric field gradients and quadrupole couplings", "method": {"name": "r²SCAN", "program": "dft", "known_error": "In our tests on 74 crystals, 83 quadrupole couplings of various elements lay typically 10% from the measured ones, and within 25% four times in five, though small ones can be far off."}, "notes": ["The gradients are for atoms at rest. Vzz is the tensor's principal value of largest size. A coupling is the size of eQVzz/h, for the isotope's tabulated quadrupole moment Q (Stone, IAEA, INDC(NDS)-0833, 2021). A site's number counts its element's sites in the structure's order.", "Spin–orbit coupling is left out, which can move the gradients at and beside Tl and Pt. In our tests it moved some heavy elements' by next to nothing, and Bi's in Bi₂Se₃ by over half.", "We haven't compared a gradient at Tl with measurement, so the known error doesn't cover it.", "The remaining notes are on the crystal's structure and ground state.", "With spin–orbit coupling a gap in r²SCAN is usually too narrow, so it needn't be nearer the real one than the gap without."], "caution": "Some of these results are doubtful; see the notes after them.", "values": {"sites": {"Tl": {"Vzz_1e21_V_per_m2": -20.9, "asymmetry": 0.0}, "Pt": {"Vzz_1e21_V_per_m2": null}, "O1": {"Vzz_1e21_V_per_m2": 0.0}, "O2": {"Vzz_1e21_V_per_m2": -10.7, "asymmetry": 0.83, "Vzz_axis": "along ⟨110⟩", "isotope": "17O", "quadrupole_coupling_size_MHz": 6.61, "highest_NQR_line_MHz": 1.8}}}, "structure": {"origin_choice": 2, "cell": {"a": 10.188}, "sites": [["Tl", "16c", 0, 0, 0], ["Pt", "16d", 0.5, 0.5, 0.5], ["O", "8a", 0.125, 0.125, 0.125], ["O", "48f", 0.4153, 0.125, 0.125]], "relaxed_in": "r²SCAN", "starting_structure": "a calculated one from the Materials Project"}, "ground_state": {"method": "r²SCAN", "program": "dft", "energy_above_hull_meV_per_atom": 0, "magnetic_order": "none"}, "notes_on_the_results": {"notes": ["In 10²¹ V/m², Vzz comes out as +4.21 (asymmetry 0.00) at Pt. That isn't given as a value, since it's what is left of large parts that cancel, on which our codes have disagreed.", "By Löwdin's projections, O2's p orbital along the axis of Vzz holds 1.78 electrons, and the two across it 1.55 each on average. These counts move charge from anions to cations, so they compare only between sites with like neighbours, and to about 0.03 electron. In our tests such counts followed large changes of a gradient, but not always those of about 10%.", "Where the asymmetry is near 1, Vzz's sign and axis say little.", "The remaining notes are on the crystal's structure and ground state.", "In our tests on compounds of Rh, Ir, Pd, Pt or Au with oxygen or a halogen, so narrow a gap in r²SCAN was typically 45 to 65% narrower than HSE06's, which may itself be too wide."]}, "run_times": {"this_property": ["r²SCAN single point with electric field gradients (22 atoms, 5×5×5 k-mesh): 9 s on 4 vCPUs (AMD EPYC).", "r²SCAN single point (22 atoms, 5×5×5 k-mesh): 11 s on 4 vCPUs (AMD EPYC).", "Together these used 80 vCPU-seconds."]}}